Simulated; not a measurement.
{"material": "a (001) superlattice of rutile TiO₂ and GeO₂, with 3 and 1 planes of cations in turn, stress-free", "wanted": "its energy against competing phases", "series": ["a (001) superlattice of rutile TiO₂ and another oxide, with 3 and 1 planes of cations in turn, stress-free: that oxide changes", "a (hkl) superlattice of rutile TiO₂ and GeO₂, with 3 and 1 planes of cations in turn, stress-free: the layers' plane changes", "a (001) superlattice of rutile TiO₂ and GeO₂, stress-free: the number of planes of each changes"], "method": "Plane-wave PAW DFT in VASP 6.6.1 (a patched build, r10), at 0 K and without spin, in a neutral periodic cell, Ti₃GeO₈. It has a cutoff of 600 eV, mostly the GW potentials, a correction for Pulay stress, and 24 k-points, moved a quarter of a step off Γ. The learned potential PET-MAD searched for distortions from 34 shaken starts, and PBEsol relaxed its lowest minimum. Each functional relaxed the atoms and the lattice itself, and went on downhill wherever a vibration at Γ was unstable, alone or with a strain, whose stiffness was taken from the learned potential. So only distortions with this cell's period were tried. Each other phase has its own search and relaxations, in a cell and on a k-mesh of its own. HSE06's energies are for the r²SCAN+rVV10 structures, as PBEsol's on a fine k-mesh plus the hybrid's change from it on a coarse one.", "definitions": "A formula unit is that of the undoped host, TiO₂, with its share of any added or missing atoms. Energies have no zero-point or thermal part, and no surfaces. A cell's framework is the bonds of the cations on Ti's sites, up to 1.3 times each one's mean length. The cell counts as its phase while it keeps most of the ideal framework's bonds, gains few others, and keeps roughly its shape, so it may be tilted, distorted, or rebuilt around a dopant. Coordinations are Hoppe's effective ones. Other compounds of these elements, which weren't tried, may lie lower.", "known_errors": ["Against measurements, where the first method is judged by marks that were set beforehand.", "The enthalpy from undoped rutile to anatase, brookite and α-PbO₂-type TiO₂, in r²SCAN+rVV10, PBEsol, the LDA and HSE06: 3 changes are off by 169%, 287%, 240% and 305% of their mean size (mark 50%); the sign is right in 0, 0, 0 and 0 of 3 (mark 100%). That misses.", "No superlattice has a check against measurements.", "No energy of splitting has a check against measurements.", "In four cases, finer k-meshes moved these energies by up to 1.5 meV per formula unit (6% of that difference), and HSE06's by up to 4 meV (1% of that one).", "The learned potential slightly favours polar forms. Of the first 135 cells that were searched again from another seed, two ended lower, by 1 and 4 meV per formula unit. "], "a_formula_unit_could_split_into": {"rutile TiO₂": 0.75, "rutile GeO₂": 0.25}, "its energy over the compounds into which it could split, in meV per formula unit": {"r²SCAN+rVV10": 62.7, "PBEsol": 57.9, "LDA": 63.9, "HSE06": 64.1, "methods_agree_on_the_sign": "yes"}, "each_phase_in_r²SCAN+rVV10": {"rutile": {"space_group": "Amm2", "a_b_c_A": [4.54, 4.54, 2.94], "volume_per_formula_unit_A3": 30.3, "mean_bond_A_and_coordination": {"Ti": [1.948, 5.9], "Ge": [1.899, 6.0]}, "framework's_bonds": {"ideal": 24, "lost": 0, "new": 0}, "largest_shift_from_an_ideal_site_A": 0.12, "HSE06_gap_eV": 3.24}, "rutile TiO₂": {"space_group": "P4_2/mnm", "a_b_c_A": [4.584, 4.584, 2.951], "volume_per_formula_unit_A3": 31.0, "mean_bond_A_and_coordination": {"Ti": [1.954, 6.0]}, "framework's_bonds": {"ideal": 48, "lost": 0, "new": 0}, "largest_shift_from_an_ideal_site_A": 0.0, "HSE06_gap_eV": 3.4}, "rutile GeO₂": {"space_group": "P4_2/mnm", "a_b_c_A": [4.404, 4.404, 2.875], "volume_per_formula_unit_A3": 27.87, "mean_bond_A_and_coordination": {"Ge": [1.887, 6.0]}, "framework's_bonds": {"ideal": 48, "lost": 0, "new": 0}, "largest_shift_from_an_ideal_site_A": 0.0, "HSE06_gap_eV": 3.77}}, "run_times": ["a search with the learned potential PET-MAD, 3 runs (12 to 24 atoms): 45 to 63 s each on 16 vCPUs (AMD EPYC).", "PBEsol relaxation in VASP, 8 runs (12 to 24 atoms): 106 to 577 s each on 16 vCPUs (AMD EPYC, Intel Xeon).", "PBEsol forces on displaced atoms in VASP, 10 runs (12 to 24 atoms): 512 to 964 s each on 16 vCPUs (AMD EPYC, Intel Xeon).", "r²SCAN+rVV10 relaxation in VASP, 5 runs (12 to 24 atoms): 615 to 1,492 s each on 16 vCPUs (AMD EPYC, Intel Xeon).", "PBEsol permittivity and Born charges by perturbation theory in VASP, 4 runs (12 to 24 atoms): 200 to 1,226 s each on 16 vCPUs (AMD EPYC, Intel Xeon).", "r²SCAN+rVV10 forces on displaced atoms in VASP, 5 runs (12 to 24 atoms): 676 to 924 s each on 16 vCPUs (AMD EPYC, Intel Xeon).", "r²SCAN+rVV10 forces on a crystal that slides across the grid in VASP, 3 runs (12 to 24 atoms): 154 to 209 s each on 16 vCPUs (AMD EPYC, Intel Xeon).", "r²SCAN+rVV10 relaxation under constant forces in VASP (12 atoms): 408 s on 16 vCPUs (Intel Xeon).", "r²SCAN+rVV10 levels on a fine mesh in VASP (12 atoms): 337 s on 16 vCPUs (AMD EPYC).", "PBEsol relaxation under constant forces in VASP (12 atoms): 119 s on 16 vCPUs (AMD EPYC).", "PBEsol levels on a fine mesh in VASP, 4 runs (12 to 24 atoms): 126 to 295 s each on 16 vCPUs (AMD EPYC, Intel Xeon).", "LDA relaxation in VASP, 3 runs (12 to 24 atoms): 76 to 877 s each on 16 vCPUs (AMD EPYC, Intel Xeon).", "LDA forces on displaced atoms in VASP, 3 runs (12 to 24 atoms): 286 to 407 s each on 16 vCPUs (AMD EPYC, Intel Xeon).", "LDA permittivity and Born charges by perturbation theory in VASP (12 atoms): 187 s on 16 vCPUs (Intel Xeon).", "LDA relaxation under constant forces in VASP (12 atoms): 104 s on 16 vCPUs (AMD EPYC).", "LDA levels on a fine mesh in VASP (12 atoms): 140 s on 16 vCPUs (AMD EPYC).", "HSE06 single point in VASP, 3 runs (12 to 24 atoms): 323 to 667 s each on 32 vCPUs (AMD EPYC, Intel Xeon).", "dielectric-dependent hybrid single point in VASP (12 atoms): 260 s on 32 vCPUs (AMD EPYC)."]}